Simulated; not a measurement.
{"material": "amorphous Tm₀.₇Al₀.₃O₁.₂₉N₀.₁₄ on GaN", "family": "amorphous insulators on GaN and silicon carbide", "design": {"channel": "GaN", "host": "Tm", "guest": "Al", "share": 0.3, "nitrogen": 0.1}, "what": "one periodic stack of amorphous Tm₀.₇Al₀.₃O₁.₂₉N₀.₁₄ and GaN(0001), with two interfaces", "formula": "Al14Ga120Tm32H18N128O66", "method": "Quenched from the melt with the learned potential PET-MAD, and partly relaxed in r²SCAN (our DFT code) with the channel's inner planes held. The barriers use this stack's line-up, HSE06 edges for the channel, and dielectric-dependent PBE0 edges for the vibrating glass. The channel is two mirrored halves, whose backs are capped with hydrogen and face each other across a gap.", "check_against_measurements": {"summary": "Barriers for holes were compared with 18 photoemission values from three groups, mostly of simple oxides on GaN. A change of insulator within one group's values was 0.63 eV off, against 1.03 eV for predicting no change, but among the metal oxides alone it was hardly better than predicting no change. Barriers for electrons failed the same check (1.6 eV off, no better than no change), and oxynitrides, the interface's own dipole and the other properties are unchecked.", "properties": {"barrier for holes": {"bar": "missed, with an error in a change of 0.63 eV, where 0.5 was allowed and predicting no change gives 1.03", "least_change_taken_as_resolved": "0.65 eV"}}, "failed": {"barrier for electrons": "an error in a change of 1.63 eV, against a bar of 0.50 and 1.60 for predicting no change"}}, "known_limit": "Against 12 measured cases on GaN and SiC, ten of this method's conduction edges were within about 0.8 eV, as often high as low. MgO's was about 3 eV too low, and that of an oxide of Al and Ti 1.5 eV too high. So a change in the barrier for electrons between insulators was no better than predicting none. Where our DFT code holds a lanthanide's 4f shell in the core, it uses pslibrary's PAW files with an added f projector. That projector was set by agreement with VASP, so a repeat in VASP isn't wholly independent.", "caveats": ["The learned potential treated Tm as Lu. DFT has Tm with its 4f shell in the core, so the edges leave out any 4f levels.", "By our own rule, a cell is partly crystallised if its cations' strongest Bragg peak is over half a perfect crystal's. Glassy ones have 0.15 to 0.4 of it, and some lie between.", "The hybrid's gaps of these glasses can miss those of real films by about 2 eV either way. Silica's is 9.9 eV against a measured 8.9 (Afanas'ev and Stesmans, 2000), and MgO's barriers on GaN are 2.3 eV for holes and 0.1 for electrons, against a measured 1.2 and 2.8 (Supardan and colleagues, 2019)."], "quench_ps": 13.8, "partly_crystallised": false, "strongest_bragg_peak_of_the_cations": 0.197, "barriers_ev": {"electrons": 1.689, "holes": 0.234}, "r2scan_gap_at_one_k_point_ev": 1.216, "largest_force_left_ev_angstrom": 0.082, "structure_from_learned_potential": {"lattice_angstrom": [[9.567, 5.524, 0.0], [-9.567, 5.524, 0.0], [0.0, 0.0, 45.215]], "sites_fractional": [["Ga", 0.9831, 0.4913, 0.6222], ["Ga", 0.1643, 0.8359, 0.6232], ["Ga", 0.9938, 0.0016, 0.6191], ["Ga", 0.166, 0.3379, 0.6198], ["Ga", 0.3266, 0.6683, 0.6123], ["Ga", 0.3225, 0.1667, 0.624], ["Ga", 0.5016, 0.5104, 0.6224], ["Ga", 0.6652, 0.8373, 0.619], ["Ga", 0.4976, 0.0117, 0.6219], ["Ga", 0.6698, 0.3424, 0.6146], ["Ga", 0.8337, 0.6731, 0.6227], ["Ga", 0.8321, 0.1703, 0.6216], ["N", 0.1559, 0.6628, 0.6073], ["N", 0.3297, 0.0052, 0.6073], ["N", 0.163, 0.1702, 0.6061], ["N", 0.3354, 0.5047, 0.6055], ["N", 0.4946, 0.8402, 0.6072], ["N", 0.4953, 0.3362, 0.6094], ["N", 0.6666, 0.6704, 0.6067], ["N", 0.8279, 0.0045, 0.6053], ["N", 0.6663, 0.1717, 0.6066], ["N", 0.8303, 0.5093, 0.6043], ["N", 0.9993, 0.8352, 0.6066], ["N", 0.9973, 0.3333, 0.6061], ["Ga", 0.1626, 0.6663, 0.5629], ["Ga", 0.3322, 0.0007, 0.564], ["Ga", 0.1662, 0.1666, 0.5632], ["Ga", 0.3337, 0.4987, 0.562], ["Ga", 0.5012, 0.8359, 0.5624], ["Ga", 0.4974, 0.333, 0.5635], ["Ga", 0.6676, 0.6667, 0.5635], ["Ga", 0.8335, 0.0012, 0.5627], ["Ga", 0.6672, 0.1662, 0.5626], ["Ga", 0.8345, 0.5027, 0.5619], ["Ga", 0.9997, 0.833, 0.5636], ["Ga", 0.9995, 0.3331, 0.5633], ["N", 0.0, 0.5, 0.5489], ["N", 0.1667, 0.8333, 0.5489], ["N", 0.0, 0.0, 0.5489], ["N", 0.1667, 0.3333, 0.5489], ["N", 0.3333, 0.6667, 0.5489], ["N", 0.3333, 0.1667, 0.5489], ["N", 0.5, 0.5, 0.5489], ["N", 0.6667, 0.8333, 0.5489], ["N", 0.5, 0.0, 0.5489], ["N", 0.6667, 0.3333, 0.5489], ["N", 0.8333, 0.6667, 0.5489], ["N", 0.8333, 0.1667, 0.5489], ["Ga", 0.0, 0.5, 0.5057], ["Ga", 0.1667, 0.8333, 0.5057], ["Ga", 0.0, 0.0, 0.5057], ["Ga", 0.1667, 0.3333, 0.5057], ["Ga", 0.3333, 0.6667, 0.5057], ["Ga", 0.3333, 0.1667, 0.5057], ["Ga", 0.5, 0.5, 0.5057], ["Ga", 0.6667, 0.8333, 0.5057], ["Ga", 0.5, 0.0, 0.5057], ["Ga", 0.6667, 0.3333, 0.5057], ["Ga", 0.8333, 0.6667, 0.5057], ["Ga", 0.8333, 0.1667, 0.5057], ["N", 0.1667, 0.6667, 0.4915], ["N", 0.3333, 1.0, 0.4915], ["N", 0.1667, 0.1667, 0.4915], ["N", 0.3333, 0.5, 0.4915], ["N", 0.5, 0.8333, 0.4915], ["N", 0.5, 0.3333, 0.4915], ["N", 0.6667, 0.6667, 0.4915], ["N", 0.8333, 1.0, 0.4915], ["N", 0.6667, 0.1667, 0.4915], ["N", 0.8333, 0.5, 0.4915], ["N", 0.0, 0.8333, 0.4915], ["N", 1.0, 0.3333, 0.4915], ["Ga", 0.1667, 0.6667, 0.4482], ["Ga", 0.3333, 1.0, 0.4482], ["Ga", 0.1667, 0.1667, 0.4482], ["Ga", 0.3333, 0.5, 0.4482], ["Ga", 0.5, 0.8333, 0.4482], ["Ga", 0.5, 0.3333, 0.4482], ["Ga", 0.6667, 0.6667, 0.4482], ["Ga", 0.8333, 1.0, 0.4482], ["Ga", 0.6667, 0.1667, 0.4482], ["Ga", 0.8333, 0.5, 0.4482], ["Ga", 0.0, 0.8333, 0.4482], ["Ga", 1.0, 0.3333, 0.4482], ["N", 0.0, 0.5, 0.4341], ["N", 0.1667, 0.8333, 0.4341], ["N", 0.0, 0.0, 0.4341], ["N", 0.1667, 0.3333, 0.4341], ["N", 0.3333, 0.6667, 0.4341], ["N", 0.3333, 0.1667, 0.4341], ["N", 0.5, 0.5, 0.4341], ["N", 0.6667, 0.8333, 0.4341], ["N", 0.5, 0.0, 0.4341], ["N", 0.6667, 0.3333, 0.4341], ["N", 0.8333, 0.6667, 0.4341], ["N", 0.8333, 0.1667, 0.4341], ["Ga", 0.0, 0.5, 0.3908], ["Ga", 0.1667, 0.8333, 0.3908], ["Ga", 0.0, 0.0, 0.3908], ["Ga", 0.1667, 0.3333, 0.3908], ["Ga", 0.3333, 0.6667, 0.3908], ["Ga", 0.3333, 0.1667, 0.3908], ["Ga", 0.5, 0.5, 0.3908], ["Ga", 0.6667, 0.8333, 0.3908], ["Ga", 0.5, 0.0, 0.3908], ["Ga", 0.6667, 0.3333, 0.3908], ["Ga", 0.8333, 0.6667, 0.3908], ["Ga", 0.8333, 0.1667, 0.3908], ["N", 0.1667, 0.6667, 0.3766], ["N", 0.3333, 1.0, 0.3766], ["N", 0.1667, 0.1667, 0.3766], ["N", 0.3333, 0.5, 0.3766], ["N", 0.5, 0.8333, 0.3766], ["N", 0.5, 0.3333, 0.3766], ["N", 0.6667, 0.6667, 0.3766], ["N", 0.8333, 1.0, 0.3766], ["N", 0.6667, 0.1667, 0.3766], ["N", 0.8333, 0.5, 0.3766], ["N", 0.0, 0.8333, 0.3766], ["N", 1.0, 0.3333, 0.3766], ["H", 0.3333, 1.0, 0.3541], ["H", 0.1667, 0.1667, 0.3541], ["H", 0.3333, 0.5, 0.3541], ["H", 0.5, 0.8333, 0.3541], ["H", 0.6667, 0.6667, 0.3541], ["H", 0.6667, 0.1667, 0.3541], ["H", 0.8333, 0.5, 0.3541], ["H", 0.0, 0.8333, 0.3541], ["H", 1.0, 0.3333, 0.3541], ["Ga", 0.9983, 0.4944, 0.0024], ["Ga", 0.1659, 0.8364, 0.0008], ["Ga", 0.0067, 0.0076, 0.0029], ["Ga", 0.1688, 0.3327, 0.0021], ["Ga", 0.332, 0.6656, 0.001], ["Ga", 0.3395, 0.169, 0.9985], ["Ga", 0.5072, 0.5061, 0.0006], ["Ga", 0.6655, 0.8342, 0.9987], ["Ga", 0.4886, 0.992, 0.9951], ["Ga", 0.6693, 0.3351, 0.0081], ["Ga", 0.8402, 0.6763, 0.9974], ["Ga", 0.8299, 0.1574, 0.0001], ["N", 0.1657, 0.6659, 0.0139], ["N", 0.3341, 0.0019, 0.0138], ["N", 0.1773, 0.1728, 0.0155], ["N", 0.3364, 0.5017, 0.0146], ["N", 0.4987, 0.8342, 0.0135], ["N", 0.5028, 0.3374, 0.0145], ["N", 0.6719, 0.6712, 0.0137], ["N", 0.8317, 0.9951, 0.015], ["N", 0.6612, 0.1618, 0.0123], ["N", 0.8346, 0.5049, 0.0145], ["N", 0.0017, 0.8364, 0.0155], ["N", 0.9976, 0.3263, 0.0149], ["Ga", 0.1673, 0.6675, 0.0576], ["Ga", 0.334, 0.0005, 0.0569], ["Ga", 0.1685, 0.1674, 0.0581], ["Ga", 0.3339, 0.5006, 0.0578], ["Ga", 0.5004, 0.8341, 0.0568], ["Ga", 0.498, 0.3335, 0.0583], ["Ga", 0.6683, 0.6682, 0.0569], ["Ga", 0.8327, 0.9984, 0.0578], ["Ga", 0.6654, 0.1633, 0.0574], ["Ga", 0.835, 0.5032, 0.0583], ["Ga", 0.0001, 0.8333, 0.0578], ["Ga", 0.9996, 0.3317, 0.0579], ["N", 0.0, 0.5, 0.0716], ["N", 0.1667, 0.8333, 0.0716], ["N", 0.0, 0.0, 0.0716], ["N", 0.1667, 0.3333, 0.0716], ["N", 0.3333, 0.6667, 0.0716], ["N", 0.3333, 0.1667, 0.0716], ["N", 0.5, 0.5, 0.0716], ["N", 0.6667, 0.8333, 0.0716], ["N", 0.5, 0.0, 0.0716], ["N", 0.6667, 0.3333, 0.0716], ["N", 0.8333, 0.6667, 0.0716], ["N", 0.8333, 0.1667, 0.0716], ["Ga", 0.0, 0.5, 0.1149], ["Ga", 0.1667, 0.8333, 0.1149], ["Ga", 0.0, 0.0, 0.1149], ["Ga", 0.1667, 0.3333, 0.1149], ["Ga", 0.3333, 0.6667, 0.1149], ["Ga", 0.3333, 0.1667, 0.1149], ["Ga", 0.5, 0.5, 0.1149], ["Ga", 0.6667, 0.8333, 0.1149], ["Ga", 0.5, 0.0, 0.1149], ["Ga", 0.6667, 0.3333, 0.1149], ["Ga", 0.8333, 0.6667, 0.1149], ["Ga", 0.8333, 0.1667, 0.1149], ["N", 0.1667, 0.6667, 0.129], ["N", 0.3333, 1.0, 0.129], ["N", 0.1667, 0.1667, 0.129], ["N", 0.3333, 0.5, 0.129], ["N", 0.5, 0.8333, 0.129], ["N", 0.5, 0.3333, 0.129], ["N", 0.6667, 0.6667, 0.129], ["N", 0.8333, 1.0, 0.129], ["N", 0.6667, 0.1667, 0.129], ["N", 0.8333, 0.5, 0.129], ["N", 0.0, 0.8333, 0.129], ["N", 1.0, 0.3333, 0.129], ["Ga", 0.1667, 0.6667, 0.1723], ["Ga", 0.3333, 1.0, 0.1723], ["Ga", 0.1667, 0.1667, 0.1723], ["Ga", 0.3333, 0.5, 0.1723], ["Ga", 0.5, 0.8333, 0.1723], ["Ga", 0.5, 0.3333, 0.1723], ["Ga", 0.6667, 0.6667, 0.1723], ["Ga", 0.8333, 1.0, 0.1723], ["Ga", 0.6667, 0.1667, 0.1723], ["Ga", 0.8333, 0.5, 0.1723], ["Ga", 0.0, 0.8333, 0.1723], ["Ga", 1.0, 0.3333, 0.1723], ["N", 0.0, 0.5, 0.1865], ["N", 0.1667, 0.8333, 0.1865], ["N", 0.0, 0.0, 0.1865], ["N", 0.1667, 0.3333, 0.1865], ["N", 0.3333, 0.6667, 0.1865], ["N", 0.3333, 0.1667, 0.1865], ["N", 0.5, 0.5, 0.1865], ["N", 0.6667, 0.8333, 0.1865], ["N", 0.5, 0.0, 0.1865], ["N", 0.6667, 0.3333, 0.1865], ["N", 0.8333, 0.6667, 0.1865], ["N", 0.8333, 0.1667, 0.1865], ["Ga", 0.0, 0.5, 0.2298], ["Ga", 0.1667, 0.8333, 0.2298], ["Ga", 0.0, 0.0, 0.2298], ["Ga", 0.1667, 0.3333, 0.2298], ["Ga", 0.3333, 0.6667, 0.2298], ["Ga", 0.3333, 0.1667, 0.2298], ["Ga", 0.5, 0.5, 0.2298], ["Ga", 0.6667, 0.8333, 0.2298], ["Ga", 0.5, 0.0, 0.2298], ["Ga", 0.6667, 0.3333, 0.2298], ["Ga", 0.8333, 0.6667, 0.2298], ["Ga", 0.8333, 0.1667, 0.2298], ["N", 0.1667, 0.6667, 0.2439], ["N", 0.3333, 1.0, 0.2439], ["N", 0.1667, 0.1667, 0.2439], ["N", 0.3333, 0.5, 0.2439], ["N", 0.5, 0.8333, 0.2439], ["N", 0.5, 0.3333, 0.2439], ["N", 0.6667, 0.6667, 0.2439], ["N", 0.8333, 1.0, 0.2439], ["N", 0.6667, 0.1667, 0.2439], ["N", 0.8333, 0.5, 0.2439], ["N", 0.0, 0.8333, 0.2439], ["N", 1.0, 0.3333, 0.2439], ["H", 0.3333, 1.0, 0.2665], ["H", 0.1667, 0.1667, 0.2665], ["H", 0.3333, 0.5, 0.2665], ["H", 0.5, 0.8333, 0.2665], ["H", 0.6667, 0.6667, 0.2665], ["H", 0.6667, 0.1667, 0.2665], ["H", 0.8333, 0.5, 0.2665], ["H", 0.0, 0.8333, 0.2665], ["H", 1.0, 0.3333, 0.2665], ["N", 0.907, 0.4409, 0.6602], ["O", 0.6163, 0.1655, 0.7324], ["O", 0.6456, 0.6223, 0.885], ["O", 0.012, 0.5053, 0.7756], ["O", 0.8339, 0.661, 0.6634], ["O", 0.9355, 0.0251, 0.8296], ["O", 0.8812, 0.7336, 0.8344], ["O", 0.5985, 0.3376, 0.8963], ["O", 0.5322, 0.1978, 0.8307], ["Tm", 0.736, 0.0033, 0.9191], ["Al", 0.0579, 0.8728, 0.8211], ["O", 0.4975, 0.5356, 0.6633], ["Tm", 0.1716, 0.4004, 0.8786], ["O", 0.1919, 0.063, 0.8178], ["O", 0.3414, 0.4416, 0.9111], ["Al", 0.9865, 0.8886, 0.9431], ["O", 0.2123, 0.4115, 0.7872], ["Tm", 0.1299, 0.5144, 0.8164], ["Tm", 0.9994, 0.6357, 0.6875], ["O", 0.622, 0.7069, 0.7814], ["N", 0.1771, 0.8386, 0.6645], ["O", 0.9422, 0.0867, 0.7705], ["Al", 0.5815, 0.3505, 0.8084], ["Tm", 0.4491, 0.2126, 0.7367], ["Al", 0.0051, 0.1734, 0.7357], ["O", 0.1895, 0.3503, 0.9607], ["N", 0.4302, 0.3151, 0.7867], ["O", 0.9303, 0.496, 0.84], ["O", 0.2118, 0.6021, 0.8611], ["Tm", 0.6876, 0.6805, 0.9301], ["O", 0.423, 0.9158, 0.8385], ["Al", 0.5584, 0.0587, 0.8173], ["O", 0.7352, 0.1119, 0.8245], ["Tm", 0.8998, 0.5886, 0.8013], ["Tm", 0.8303, 0.3556, 0.7494], ["O", 0.8865, 0.2247, 0.7223], ["O", 0.6527, 0.8389, 0.659], ["O", 0.5265, 0.8162, 0.9053], ["Tm", 0.1043, 0.1924, 0.8018], ["N", 0.8646, 0.7043, 0.9562], ["O", 0.1947, 0.7568, 0.9091], ["O", 0.1127, 0.9003, 0.8601], ["Tm", 0.6802, 0.2536, 0.6859], ["O", 0.2757, 0.1667, 0.6636], ["O", 0.8228, 0.125, 0.9606], ["Tm", 0.4736, 0.4133, 0.8768], ["O", 0.0423, 0.2963, 0.8381], ["O", 0.508, 0.5223, 0.9595], ["O", 0.1462, 0.756, 0.8149], ["Tm", 0.3322, 0.0601, 0.8602], ["O", 0.3971, 0.8229, 0.7003], ["Al", 0.3445, 0.8237, 0.8001], ["O", 0.7336, 0.6572, 0.7339], ["O", 0.3672, 0.4924, 0.8492], ["Tm", 0.019, 0.3557, 0.6847], ["O", 0.0459, 0.0418, 0.9637], ["Tm", 0.8083, 0.3897, 0.882], ["Tm", 0.7268, 0.9112, 0.8024], ["Al", 0.8785, 0.1398, 0.8445], ["O", 0.16, 0.3167, 0.7224], ["O", 0.3044, 0.7681, 0.7604], ["O", 0.8063, 0.4562, 0.7131], ["O", 0.0614, 0.2065, 0.9075], ["Tm", 0.8941, 0.8572, 0.7454], ["O", 0.6353, 0.7722, 0.8386], ["Tm", 0.009, 0.0136, 0.8811], ["O", 0.1504, 0.8355, 0.9602], ["O", 0.5572, 0.9408, 0.7885], ["O", 0.7497, 0.2148, 0.9145], ["O", 0.1315, 0.9733, 0.9177], ["Tm", 0.49, 0.7121, 0.6879], ["O", 0.385, 0.1934, 0.9584], ["Al", 0.3507, 0.9319, 0.6822], ["Tm", 0.4379, 0.5254, 0.8036], ["Tm", 0.5145, 0.9364, 0.7404], ["O", 0.0277, 0.8079, 0.72], ["O", 0.3542, 0.6726, 0.8105], ["O", 0.2738, 0.2049, 0.8779], ["Tm", 0.4371, 0.7338, 0.8593], ["O", 0.2176, 0.0885, 0.7575], ["Al", 0.5933, 0.6859, 0.743], ["O", 0.1049, 0.5419, 0.7102], ["Al", 0.2703, 0.9161, 0.929], ["O", 0.9782, 0.4656, 0.9628], ["Al", 0.3458, 0.4977, 0.9473], ["N", 0.4293, 0.5618, 0.7248], ["O", 0.818, 0.1635, 0.6633], ["Tm", 0.2228, 0.1932, 0.9307], ["N", 0.5219, 0.3243, 0.6976], ["Tm", 0.8047, 0.9905, 0.6861], ["O", 0.3253, 0.0068, 0.7156], ["O", 0.6139, 0.4956, 0.8319], ["Al", 0.47, 0.81, 0.9422], ["Al", 0.7107, 0.6688, 0.8487], ["O", 0.3386, 0.6486, 0.9581], ["O", 0.9952, 0.8231, 0.7825], ["Tm", 0.1862, 0.8749, 0.7526], ["Tm", 0.971, 0.3012, 0.9367], ["O", 0.8595, 0.8903, 0.9165], ["Tm", 0.6751, 0.5414, 0.6949], ["N", 0.456, 0.9617, 0.9534], ["N", 0.6565, 0.8611, 0.7245], ["O", 0.9634, 0.9856, 0.6589], ["Tm", 0.2311, 0.5352, 0.7444], ["O", 0.7263, 0.3968, 0.7856], ["O", 0.3915, 0.04, 0.9026], ["O", 0.3753, 0.0053, 0.7867], ["O", 0.633, 0.8236, 0.9572], ["O", 0.8943, 0.5964, 0.8966], ["Tm", 0.5483, 0.1816, 0.9295], ["Tm", 0.3351, 0.3601, 0.6893], ["Tm", 0.1179, 0.9862, 0.6861], ["O", 0.9796, 0.0284, 0.715], ["O", 0.5038, 0.055, 0.6623], ["O", 0.8337, 0.0615, 0.8782], ["Tm", 0.0112, 0.6315, 0.9354], ["Al", 0.319, 0.1287, 0.7902], ["O", 0.1884, 0.3765, 0.6596], ["Tm", 0.0766, 0.6876, 0.868], ["O", 0.0164, 0.4394, 0.9008]]}, "structure_after_r2scan": {"lattice_angstrom": [[9.567, 5.524, 0.0], [-9.567, 5.524, 0.0], [0.0, 0.0, 45.215]], "sites_fractional": [["Ga", 0.9812, 0.4891, 0.6212], ["Ga", 0.164, 0.8338, 0.6231], ["Ga", 0.9951, 0.0008, 0.6192], ["Ga", 0.1666, 0.3357, 0.6191], ["Ga", 0.3274, 0.6663, 0.612], ["Ga", 0.3248, 0.1651, 0.6238], ["Ga", 0.5027, 0.5059, 0.6219], ["Ga", 0.6643, 0.8342, 0.6185], ["Ga", 0.4972, 0.0094, 0.6217], ["Ga", 0.6837, 0.3461, 0.6197], ["Ga", 0.8342, 0.672, 0.6222], ["Ga", 0.83, 0.1658, 0.6208], ["N", 0.1566, 0.6606, 0.607], ["N", 0.3296, 0.0026, 0.607], ["N", 0.1645, 0.1688, 0.6057], ["N", 0.3364, 0.5028, 0.6052], ["N", 0.4947, 0.8388, 0.6065], ["N", 0.5017, 0.3341, 0.6099], ["N", 0.6664, 0.6684, 0.6062], ["N", 0.8282, 0.0011, 0.605], ["N", 0.6659, 0.1706, 0.6067], ["N", 0.8325, 0.5109, 0.6035], ["N", 0.0001, 0.835, 0.6064], ["N", 0.9972, 0.3307, 0.6057], ["Ga", 0.1623, 0.6661, 0.563], ["Ga", 0.3323, 0.0006, 0.5641], ["Ga", 0.1665, 0.1663, 0.5632], ["Ga", 0.334, 0.4985, 0.5621], ["Ga", 0.5013, 0.8363, 0.5625], ["Ga", 0.4997, 0.3326, 0.5647], ["Ga", 0.6677, 0.6663, 0.5634], ["Ga", 0.8337, 0.001, 0.5627], ["Ga", 0.6668, 0.1674, 0.5633], ["Ga", 0.833, 0.5018, 0.562], ["Ga", 0.9996, 0.8328, 0.5638], ["Ga", 0.9995, 0.3327, 0.5632], ["N", 0.0, 0.5, 0.5489], ["N", 0.1667, 0.8333, 0.5489], ["N", 0.0, 0.0, 0.5489], ["N", 0.1667, 0.3333, 0.5489], ["N", 0.3333, 0.6667, 0.5489], ["N", 0.3333, 0.1667, 0.5489], ["N", 0.5, 0.5, 0.5489], ["N", 0.6667, 0.8333, 0.5489], ["N", 0.5, 0.0, 0.5489], ["N", 0.6667, 0.3333, 0.5489], ["N", 0.8333, 0.6667, 0.5489], ["N", 0.8333, 0.1667, 0.5489], ["Ga", 0.0, 0.5, 0.5057], ["Ga", 0.1667, 0.8333, 0.5057], ["Ga", 0.0, 0.0, 0.5057], ["Ga", 0.1667, 0.3333, 0.5057], ["Ga", 0.3333, 0.6667, 0.5057], ["Ga", 0.3333, 0.1667, 0.5057], ["Ga", 0.5, 0.5, 0.5057], ["Ga", 0.6667, 0.8333, 0.5057], ["Ga", 0.5, 0.0, 0.5057], ["Ga", 0.6667, 0.3333, 0.5057], ["Ga", 0.8333, 0.6667, 0.5057], ["Ga", 0.8333, 0.1667, 0.5057], ["N", 0.1667, 0.6667, 0.4915], ["N", 0.3333, 1.0, 0.4915], ["N", 0.1667, 0.1667, 0.4915], ["N", 0.3333, 0.5, 0.4915], ["N", 0.5, 0.8333, 0.4915], ["N", 0.5, 0.3333, 0.4915], ["N", 0.6667, 0.6667, 0.4915], ["N", 0.8333, 1.0, 0.4915], ["N", 0.6667, 0.1667, 0.4915], ["N", 0.8333, 0.5, 0.4915], ["N", 0.0, 0.8333, 0.4915], ["N", 1.0, 0.3333, 0.4915], ["Ga", 0.1667, 0.6667, 0.4482], ["Ga", 0.3333, 1.0, 0.4482], ["Ga", 0.1667, 0.1667, 0.4482], ["Ga", 0.3333, 0.5, 0.4482], ["Ga", 0.5, 0.8333, 0.4482], ["Ga", 0.5, 0.3333, 0.4482], ["Ga", 0.6667, 0.6667, 0.4482], ["Ga", 0.8333, 1.0, 0.4482], ["Ga", 0.6667, 0.1667, 0.4482], ["Ga", 0.8333, 0.5, 0.4482], ["Ga", 0.0, 0.8333, 0.4482], ["Ga", 1.0, 0.3333, 0.4482], ["N", 0.0, 0.5, 0.4341], ["N", 0.1667, 0.8333, 0.4341], ["N", 0.0, 0.0, 0.4341], ["N", 0.1667, 0.3333, 0.4341], ["N", 0.3333, 0.6667, 0.4341], ["N", 0.3333, 0.1667, 0.4341], ["N", 0.5, 0.5, 0.4341], ["N", 0.6667, 0.8333, 0.4341], ["N", 0.5, 0.0, 0.4341], ["N", 0.6667, 0.3333, 0.4341], ["N", 0.8333, 0.6667, 0.4341], ["N", 0.8333, 0.1667, 0.4341], ["Ga", 0.0, 0.5, 0.3908], ["Ga", 0.1667, 0.8333, 0.3908], ["Ga", 0.0, 0.0, 0.3908], ["Ga", 0.1667, 0.3333, 0.3908], ["Ga", 0.3333, 0.6667, 0.3908], ["Ga", 0.3333, 0.1667, 0.3908], ["Ga", 0.5, 0.5, 0.3908], ["Ga", 0.6667, 0.8333, 0.3908], ["Ga", 0.5, 0.0, 0.3908], ["Ga", 0.6667, 0.3333, 0.3908], ["Ga", 0.8333, 0.6667, 0.3908], ["Ga", 0.8333, 0.1667, 0.3908], ["N", 0.1667, 0.6667, 0.3766], ["N", 0.3333, 1.0, 0.3766], ["N", 0.1667, 0.1667, 0.3766], ["N", 0.3333, 0.5, 0.3766], ["N", 0.5, 0.8333, 0.3766], ["N", 0.5, 0.3333, 0.3766], ["N", 0.6667, 0.6667, 0.3766], ["N", 0.8333, 1.0, 0.3766], ["N", 0.6667, 0.1667, 0.3766], ["N", 0.8333, 0.5, 0.3766], ["N", 0.0, 0.8333, 0.3766], ["N", 1.0, 0.3333, 0.3766], ["H", 0.3333, 1.0, 0.3541], ["H", 0.1667, 0.1667, 0.3541], ["H", 0.3333, 0.5, 0.3541], ["H", 0.5, 0.8333, 0.3541], ["H", 0.6667, 0.6667, 0.3541], ["H", 0.6667, 0.1667, 0.3541], ["H", 0.8333, 0.5, 0.3541], ["H", 0.0, 0.8333, 0.3541], ["H", 1.0, 0.3333, 0.3541], ["Ga", 0.999, 0.4908, 0.0022], ["Ga", 0.1667, 0.8327, 0.0002], ["Ga", 0.0087, 0.0049, 0.0028], ["Ga", 0.1709, 0.3303, 0.0022], ["Ga", 0.3341, 0.6629, 0.0005], ["Ga", 0.3425, 0.1663, 0.9985], ["Ga", 0.5087, 0.5035, 0.0007], ["Ga", 0.6682, 0.8315, 0.9985], ["Ga", 0.4883, 0.9867, 0.9948], ["Ga", 0.6701, 0.3324, 0.008], ["Ga", 0.8423, 0.6713, 0.9975], ["Ga", 0.8307, 0.154, 0.9998], ["N", 0.1673, 0.6629, 0.0136], ["N", 0.3347, 0.9981, 0.0138], ["N", 0.1796, 0.1706, 0.0155], ["N", 0.338, 0.4998, 0.0147], ["N", 0.5007, 0.8309, 0.0135], ["N", 0.504, 0.3353, 0.0149], ["N", 0.6738, 0.6686, 0.0137], ["N", 0.834, 0.9925, 0.0151], ["N", 0.662, 0.1589, 0.0122], ["N", 0.8362, 0.501, 0.0149], ["N", 0.0037, 0.8337, 0.0155], ["N", 0.9992, 0.323, 0.0149], ["Ga", 0.1676, 0.6672, 0.0572], ["Ga", 0.3338, 0.9998, 0.0566], ["Ga", 0.1688, 0.1672, 0.0579], ["Ga", 0.3341, 0.5005, 0.0576], ["Ga", 0.5005, 0.8336, 0.0566], ["Ga", 0.4981, 0.3334, 0.0582], ["Ga", 0.6686, 0.6681, 0.0567], ["Ga", 0.8329, 0.998, 0.0576], ["Ga", 0.6653, 0.1626, 0.0572], ["Ga", 0.8351, 0.5029, 0.0582], ["Ga", 0.0003, 0.833, 0.0576], ["Ga", 0.9998, 0.3313, 0.0577], ["N", 0.0, 0.5, 0.0716], ["N", 0.1667, 0.8333, 0.0716], ["N", 0.0, 0.0, 0.0716], ["N", 0.1667, 0.3333, 0.0716], ["N", 0.3333, 0.6667, 0.0716], ["N", 0.3333, 0.1667, 0.0716], ["N", 0.5, 0.5, 0.0716], ["N", 0.6667, 0.8333, 0.0716], ["N", 0.5, 0.0, 0.0716], ["N", 0.6667, 0.3333, 0.0716], ["N", 0.8333, 0.6667, 0.0716], ["N", 0.8333, 0.1667, 0.0716], ["Ga", 0.0, 0.5, 0.1149], ["Ga", 0.1667, 0.8333, 0.1149], ["Ga", 0.0, 0.0, 0.1149], ["Ga", 0.1667, 0.3333, 0.1149], ["Ga", 0.3333, 0.6667, 0.1149], ["Ga", 0.3333, 0.1667, 0.1149], ["Ga", 0.5, 0.5, 0.1149], ["Ga", 0.6667, 0.8333, 0.1149], ["Ga", 0.5, 0.0, 0.1149], ["Ga", 0.6667, 0.3333, 0.1149], ["Ga", 0.8333, 0.6667, 0.1149], ["Ga", 0.8333, 0.1667, 0.1149], ["N", 0.1667, 0.6667, 0.129], ["N", 0.3333, 1.0, 0.129], ["N", 0.1667, 0.1667, 0.129], ["N", 0.3333, 0.5, 0.129], ["N", 0.5, 0.8333, 0.129], ["N", 0.5, 0.3333, 0.129], ["N", 0.6667, 0.6667, 0.129], ["N", 0.8333, 1.0, 0.129], ["N", 0.6667, 0.1667, 0.129], ["N", 0.8333, 0.5, 0.129], ["N", 0.0, 0.8333, 0.129], ["N", 1.0, 0.3333, 0.129], ["Ga", 0.1667, 0.6667, 0.1723], ["Ga", 0.3333, 1.0, 0.1723], ["Ga", 0.1667, 0.1667, 0.1723], ["Ga", 0.3333, 0.5, 0.1723], ["Ga", 0.5, 0.8333, 0.1723], ["Ga", 0.5, 0.3333, 0.1723], ["Ga", 0.6667, 0.6667, 0.1723], ["Ga", 0.8333, 1.0, 0.1723], ["Ga", 0.6667, 0.1667, 0.1723], ["Ga", 0.8333, 0.5, 0.1723], ["Ga", 0.0, 0.8333, 0.1723], ["Ga", 1.0, 0.3333, 0.1723], ["N", 0.0, 0.5, 0.1865], ["N", 0.1667, 0.8333, 0.1865], ["N", 0.0, 0.0, 0.1865], ["N", 0.1667, 0.3333, 0.1865], ["N", 0.3333, 0.6667, 0.1865], ["N", 0.3333, 0.1667, 0.1865], ["N", 0.5, 0.5, 0.1865], ["N", 0.6667, 0.8333, 0.1865], ["N", 0.5, 0.0, 0.1865], ["N", 0.6667, 0.3333, 0.1865], ["N", 0.8333, 0.6667, 0.1865], ["N", 0.8333, 0.1667, 0.1865], ["Ga", 0.0, 0.5, 0.2298], ["Ga", 0.1667, 0.8333, 0.2298], ["Ga", 0.0, 0.0, 0.2298], ["Ga", 0.1667, 0.3333, 0.2298], ["Ga", 0.3333, 0.6667, 0.2298], ["Ga", 0.3333, 0.1667, 0.2298], ["Ga", 0.5, 0.5, 0.2298], ["Ga", 0.6667, 0.8333, 0.2298], ["Ga", 0.5, 0.0, 0.2298], ["Ga", 0.6667, 0.3333, 0.2298], ["Ga", 0.8333, 0.6667, 0.2298], ["Ga", 0.8333, 0.1667, 0.2298], ["N", 0.1667, 0.6667, 0.2439], ["N", 0.3333, 1.0, 0.2439], ["N", 0.1667, 0.1667, 0.2439], ["N", 0.3333, 0.5, 0.2439], ["N", 0.5, 0.8333, 0.2439], ["N", 0.5, 0.3333, 0.2439], ["N", 0.6667, 0.6667, 0.2439], ["N", 0.8333, 1.0, 0.2439], ["N", 0.6667, 0.1667, 0.2439], ["N", 0.8333, 0.5, 0.2439], ["N", 0.0, 0.8333, 0.2439], ["N", 1.0, 0.3333, 0.2439], ["H", 0.3333, 1.0, 0.2665], ["H", 0.1667, 0.1667, 0.2665], ["H", 0.3333, 0.5, 0.2665], ["H", 0.5, 0.8333, 0.2665], ["H", 0.6667, 0.6667, 0.2665], ["H", 0.6667, 0.1667, 0.2665], ["H", 0.8333, 0.5, 0.2665], ["H", 0.0, 0.8333, 0.2665], ["H", 1.0, 0.3333, 0.2665], ["N", 0.8835, 0.4232, 0.6575], ["O", 0.6072, 0.1506, 0.7337], ["O", 0.6424, 0.6104, 0.8854], ["O", 0.0165, 0.4803, 0.7735], ["O", 0.8305, 0.6544, 0.6626], ["O", 0.94, 0.9921, 0.8262], ["O", 0.8771, 0.7146, 0.8345], ["O", 0.6059, 0.3281, 0.8968], ["O", 0.5341, 0.1772, 0.8298], ["Tm", 0.7453, 0.9916, 0.9179], ["Al", 0.0267, 0.8845, 0.8227], ["O", 0.4932, 0.5221, 0.6625], ["Tm", 0.1713, 0.381, 0.878], ["O", 0.2, 0.0604, 0.8194], ["O", 0.3415, 0.4312, 0.9112], ["Al", 0.9975, 0.8752, 0.9445], ["O", 0.2222, 0.3993, 0.7854], ["Tm", 0.138, 0.4972, 0.8158], ["Tm", 0.9915, 0.6237, 0.688], ["O", 0.623, 0.6882, 0.7792], ["N", 0.1702, 0.8259, 0.6643], ["O", 0.934, 0.075, 0.7697], ["Al", 0.5891, 0.3361, 0.8087], ["Tm", 0.4415, 0.2006, 0.7375], ["Al", 0.9893, 0.1528, 0.7344], ["O", 0.1925, 0.3433, 0.9609], ["N", 0.4383, 0.2998, 0.7864], ["O", 0.9372, 0.48, 0.8398], ["O", 0.2154, 0.5836, 0.8612], ["Tm", 0.6919, 0.6711, 0.9303], ["O", 0.4218, 0.8967, 0.8391], ["Al", 0.562, 0.037, 0.8188], ["O", 0.7386, 0.0849, 0.8244], ["Tm", 0.9181, 0.5834, 0.8016], ["Tm", 0.8249, 0.3382, 0.7496], ["O", 0.869, 0.1985, 0.7194], ["O", 0.6445, 0.8283, 0.6581], ["O", 0.5342, 0.808, 0.9055], ["Tm", 0.1178, 0.1813, 0.7964], ["N", 0.868, 0.6897, 0.9566], ["O", 0.2003, 0.7498, 0.908], ["O", 0.1093, 0.8871, 0.8586], ["Tm", 0.6679, 0.2319, 0.6873], ["O", 0.2676, 0.1539, 0.6626], ["O", 0.8204, 0.1154, 0.9608], ["Tm", 0.4742, 0.3978, 0.8773], ["O", 0.0478, 0.2695, 0.8369], ["O", 0.5088, 0.5151, 0.9597], ["O", 0.1518, 0.7152, 0.8127], ["Tm", 0.3314, 0.0438, 0.8597], ["O", 0.3905, 0.8117, 0.7002], ["Al", 0.3413, 0.8005, 0.8], ["O", 0.7255, 0.6382, 0.7318], ["O", 0.3646, 0.4698, 0.8486], ["Tm", 0.006, 0.3383, 0.683], ["O", 0.0534, 0.0319, 0.9639], ["Tm", 0.8149, 0.3798, 0.8809], ["Tm", 0.7193, 0.8864, 0.801], ["Al", 0.8873, 0.1125, 0.8424], ["O", 0.1437, 0.2963, 0.7209], ["O", 0.3018, 0.7492, 0.7595], ["O", 0.8018, 0.4381, 0.7128], ["O", 0.0598, 0.1923, 0.9087], ["Tm", 0.8842, 0.834, 0.7455], ["O", 0.6307, 0.7452, 0.8368], ["Tm", 0.0192, 0.0006, 0.8833], ["O", 0.1494, 0.8269, 0.9597], ["O", 0.5526, 0.922, 0.7888], ["O", 0.756, 0.1983, 0.9123], ["O", 0.1396, 0.9645, 0.9182], ["Tm", 0.4831, 0.6999, 0.6875], ["O", 0.3941, 0.1888, 0.9589], ["Al", 0.3427, 0.9196, 0.6826], ["Tm", 0.4438, 0.5092, 0.8034], ["Tm", 0.5069, 0.9194, 0.7409], ["O", 0.0224, 0.79, 0.7209], ["O", 0.3632, 0.6562, 0.8103], ["O", 0.2751, 0.1901, 0.8799], ["Tm", 0.4384, 0.7135, 0.8593], ["O", 0.2128, 0.0795, 0.7605], ["Al", 0.585, 0.6654, 0.7413], ["O", 0.0988, 0.5264, 0.7075], ["Al", 0.2761, 0.9069, 0.9286], ["O", 0.9749, 0.4538, 0.963], ["Al", 0.3474, 0.4904, 0.947], ["N", 0.421, 0.5411, 0.7234], ["O", 0.8119, 0.15, 0.6617], ["Tm", 0.2285, 0.1857, 0.9314], ["N", 0.5126, 0.3042, 0.6968], ["Tm", 0.7978, 0.9773, 0.6858], ["O", 0.3133, 0.9942, 0.7157], ["O", 0.6133, 0.4735, 0.8336], ["Al", 0.4756, 0.8032, 0.9421], ["Al", 0.7095, 0.6487, 0.8493], ["O", 0.3418, 0.6421, 0.9579], ["O", 0.9949, 0.8151, 0.7841], ["Tm", 0.1829, 0.8617, 0.7544], ["Tm", 0.9737, 0.291, 0.9371], ["O", 0.8685, 0.8784, 0.9182], ["Tm", 0.6671, 0.5227, 0.6931], ["N", 0.4537, 0.9498, 0.9535], ["N", 0.6459, 0.8409, 0.7235], ["O", 0.9617, 0.9806, 0.6586], ["Tm", 0.2199, 0.5186, 0.7436], ["O", 0.7371, 0.3899, 0.7866], ["O", 0.3975, 0.0314, 0.9023], ["O", 0.366, 0.9813, 0.786], ["O", 0.6369, 0.8161, 0.9574], ["O", 0.9002, 0.5885, 0.895], ["Tm", 0.5567, 0.171, 0.9291], ["Tm", 0.3279, 0.3495, 0.6889], ["Tm", 0.1131, 0.9748, 0.6866], ["O", 0.9683, 0.0058, 0.7153], ["O", 0.4961, 0.0409, 0.6623], ["O", 0.8419, 0.034, 0.8761], ["Tm", 0.0163, 0.618, 0.9337], ["Al", 0.3262, 0.1139, 0.7919], ["O", 0.1832, 0.3703, 0.6588], ["Tm", 0.0844, 0.6773, 0.8658], ["O", 0.0189, 0.43, 0.9015]]}, "definitions": "The barrier for holes is the channel's valence edge less the insulator's, and that for electrons is the insulator's conduction edge less the channel's. By our own rule, the glass's valence edge passes over one filled level for every 20 anions, which in oxides usually puts it 0.2 to 0.7 eV under the highest, and with nitrogen can put it further. Its conduction edge passes over up to as many empty levels that are spread over fewer than ten atoms.", "run_times": ["r²SCAN and HSE06 on the channel's crystal in our DFT code (4 atoms): 11 s on 16 vCPUs (Intel Xeon).", "melt, quench and vibrations of the glass with PET-MAD, 6 runs (107 atoms): 1,697 to 2,006 s each on 4 vCPUs (AMD EPYC).", "r²SCAN relaxation of the glass in our DFT code, 6 runs (107 atoms): 151 to 962 s each on 16 vCPUs (AMD EPYC, Intel Xeon).", "levels of the glass in our DFT code, once with HSE06 and twice with dielectric-dependent PBE0, 6 runs (107 atoms): 214 to 385 s each on 16 vCPUs (AMD EPYC).", "melt and quench of the insulator on the channel with PET-MAD, 10 runs (288 atoms): 825 to 2,840 s each on 16 vCPUs (AMD EPYC, Intel Xeon).", "r²SCAN relaxation of the stack in our DFT code, 10 runs (378 atoms): 427 to 749 s each on 16 vCPUs (AMD EPYC, Intel Xeon)."]}